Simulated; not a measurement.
{"formula": "Pd6Ga2Sb", "space_group": "P-62m", "property": "relaxed structure and formation energy", "method": {"name": "r²SCAN", "program": "dft", "known_error": "On alloys and other crystals with few anions or none in our tests, it missed measured formation enthalpies by 0.05 eV per atom and volumes by 1.5% on average. Its competing phases and elements may have used any of our builds. Put on one zero, their energies agreed within 0.13 meV per atom in nine of ten, but about one magnetic run in fifty ended in another state."}, "notes": ["A learned potential took the relaxation's first steps, and DFT finished it. No distortion of lower symmetry was looked for, except any that an order of spins or orbitals brings, so the crystal may be unstable against one.", "The values with spin–orbit coupling rest on a further run, with no atom moved. All the others leave it out.", "The hull is built from a list of measured and predicted phases of these elements, in the same method. Most of those were relaxed by a learned potential and then loosely by DFT, which in a few left the potential's cell as it was.", "In our tests the cohesive energies of 22 transition metals missed by 0.4 eV per atom on average, and a compound carries its elements' errors in proportion.", "The states at the Fermi level are averaged over about 0.1 eV.", "A label such as Pd1 counts that element's sites, in the structure's order.", "The formation energy is relative to fcc Pd (ferromagnetic in r²SCAN, unlike the real metal; the moments lower that metal by about 10 meV per Pd atom), α-Ga and rhombohedral Sb.", "Our list of phases has no other structure of this formula, so none was compared."], "structure": {"cell": {"a": 7.005, "c": 3.35}, "sites": [["Pd", "3f", 0.2911, 0, 0], ["Pd", "3g", 0.6125, 0, 0.5], ["Ga", "2c", "1/3", "2/3", 0], ["Sb", "1b", 0, 0, 0.5]], "relaxed_in": "r²SCAN", "before_relaxation": {"source": "a calculated one from the Alexandria database", "space_group": "P-62m", "cell": {"a": 7.091, "c": 3.348}, "sites": [["Pd", "3f", 0.2921, 0, 0], ["Pd", "3g", 0.615, 0, 0.5], ["Ga", "2c", "1/3", "2/3", 0], ["Sb", "1b", 0, 0, 0.5]]}}, "values": {"formation_energy_eV_per_atom": -0.536, "energy_above_hull_meV_per_atom": 54, "cohesive_energy_eV_per_atom": 4.18, "band_gap_eV": 0.0, "states_at_fermi_level_per_eV_per_atom": 0.34, "unenhanced_sommerfeld_coefficient_mJ_per_K2_per_mol_of_atoms": 0.81, "density_g_per_cm3": 10.5, "volume_Å3_per_atom": 15.82, "magnetic_order": "none", "formation_energy_with_spin_orbit_eV_per_atom": -0.53, "band_gap_with_spin_orbit_eV": 0.0, "states_at_fermi_level_with_spin_orbit_per_eV_per_atom": 0.35, "dimensions_of_bonding": 3, "is_polar": false, "nearest_neighbours_Å": {"Pd–Ga": 2.5, "Pd–Sb": 2.64}, "neighbours": {"Pd1": "2 Ga at 2.50 Å, 2 Sb at 2.64 Å and 6 Pd (2 at 2.81 and 4 at 2.97 Å)", "Pd2": "1 Sb at 2.71 Å, 4 Ga at 2.74 Å and 6 Pd (2 at 2.81 and 4 at 2.97 Å)", "Ga": "9 Pd (3 at 2.50 and 6 at 2.74 Å)", "Sb": "9 Pd (6 at 2.64 and 3 at 2.71 Å)"}, "shortest_distances_of_other_pairs_Å": {"Ga–Ga": 3.35, "Sb–Sb": 3.35}, "lowest_mixture_of_other_formulas": [{"formula": "Pd2Ga", "space_group": "Pnma", "share_of_atoms": 0.5, "formation_energy_eV_per_atom": -0.645, "structure_is_from": "the Materials Project"}, {"formula": "Pd6GaSb2", "space_group": "P-62m", "share_of_atoms": 0.5, "formation_energy_eV_per_atom": -0.535, "structure_is_from": "Alexandria"}], "energy_above_that_mixture_meV_per_atom": 54}, "notes_on_the_results": {"notes": ["No lower state came from starting with parallel spins."]}, "run_times": {"relaxation_and_ground_state": ["The learned potential PET-MAD, first guess at the structure, which DFT may not use (9 atoms): 15 s on 4 vCPUs (AMD EPYC).", "r²SCAN single point, 5 runs (9 atoms): from 12 s (275 k-points, light settings) to 27 s (735 k-points) on 4 vCPUs (AMD EPYC), summing to 94 s.", "r²SCAN relaxation (9 atoms, 324 k-points, 7 steps): 35 s on 4 vCPUs (AMD EPYC).", "r²SCAN single point with band energies (9 atoms, 432 k-points, bands at 162 k-points): 17 s on 16 vCPUs (AMD EPYC).", "r²SCAN single point with density of states (9 atoms, 144 k-points, 1,152-point k-mesh for the density of states): 25 s on 4 vCPUs (AMD EPYC).", "r²SCAN+SOC single point with density of states (9 atoms, 144 k-points, 1,152-point k-mesh for the density of states): 23 s on 16 vCPUs (AMD EPYC).", "Together these used 22 vCPU-minutes."]}}